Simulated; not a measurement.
{"formula": "BaNb4O11", "space_group": "P6_322", "property": "surface energy and band edges", "of": {"face": "(1 0 -1 1)", "terminations": ["BaO, with NbO at 0.27 Å and O at 0.77 Å beneath it as cut", "O, with NbO at 1.12 Å beneath it as cut"]}, "method": {"name": "r²SCAN on a slab", "program": "dft"}, "notes": ["The cut isn't flat, but goes round some atoms.", "The cut breaks 11.6 Nb–O (1.96 to 2.58 Å) and 5.8 Ba–O (2.61 to 2.70 Å) bonds per nm², for the two new faces together.", "The slab's two sides differ, so its energy and stress are their means, and any pair of numbers is in the order of the terminations.", "The slab is bare and stoichiometric. A learned potential (PET-OMat) chose its cut.", "The remaining notes are on the crystal's structure and ground state.", "In a wide-gap oxide of Ti, V, Nb, Ta, Mo or W, the gap in r²SCAN is typically 0 to 15% below the measured edge of absorption, by our tests."], "caution": "Some of these results are doubtful; see the notes after them.", "values": {"mean_surface_energy_J_per_m2": null, "ionisation_energy_eV": null, "electron_affinity_eV": null}, "structure": {"cell": {"a": 6.335, "c": 12.458}, "sites": [["Ba", "2c", "1/3", "2/3", 0.25], ["Nb", "2d", "1/3", "2/3", 0.75], ["Nb", "6g", 0.6474, 0, 0], ["O", "4f", "1/3", "2/3", 0.0329], ["O", "6g", 0.2405, 0, 0], ["O", "12i", 0.0716, 0.437, 0.6519]], "relaxed_in": "r²SCAN", "starting_structure": "a calculated one from the Materials Project", "slab": {"atoms": 128, "thickness_A": 20.1, "surface_cell": {"a": 6.34, "b": 13.98, "gamma": 76.9}}}, "ground_state": {"method": "r²SCAN", "program": "dft", "energy_above_hull_meV_per_atom": 22, "magnetic_order": "none"}, "notes_on_the_results": {"notes": ["As cut, the slab has an electric field inside, from a polar cut or from charge that passes between its sides, and it wasn't relaxed. Another termination of this face needn't have one. Such a field tilts a slab's levels, and makes its energy depend on its thickness. So its figures are unreliable, and none is given as a value."], "on_the_method": {"known_error": "None applies, since it gives no value."}}, "run_times": {"this_property": ["The learned potential PET-OMat, first guess at the structure, which DFT may not use (32 atoms): 12 s on 4 vCPUs (AMD EPYC).", "The learned potential PET-OMat, screening and relaxations of candidate slabs, 5 runs: from 3.4 min (at most 128 atoms, 1 face) to 11 min (at most 128 atoms, 9 faces) on 16 vCPUs, summing to 35 min.", "r²SCAN single point, 12 runs: from 18 s (96 atoms, 2 k-points, cell with vacuum) to 7.4 min (128 atoms, 36 k-points, cell with vacuum) on 16 vCPUs (AMD EPYC), summing to 24 min.", "r²SCAN single point, 3 runs: from 35 s (64 atoms, 2 k-points, cell with vacuum) to 68 s (32 atoms, 48 k-points) on 4 vCPUs (AMD EPYC), summing to 2.5 min.", "r²SCAN single point, 2 runs (32 atoms): 21 s (32 k-points) and 35 s (40 k-points) on 4 vCPUs.", "r²SCAN single point, 2 runs (128 atoms, 4 k-points, cell with vacuum): 81 to 87 s each on 16 vCPUs (AMD EPYC).", "r²SCAN relaxation in a fixed cell, 5 runs (cell with vacuum): from 46 s (64 atoms, 6 k-points, 7 steps) to 3.5 min (192 atoms, 4 k-points, 9 steps) on 16 vCPUs (AMD EPYC), summing to 8.7 min.", "r²SCAN single point with band energies, 3 runs (cell with vacuum): from 1.7 min (96 atoms, 8 k-points, bands at 14 k-points) to 5.1 min (160 atoms, 8 k-points, bands at 14 k-points) on 16 vCPUs (AMD EPYC), summing to 12 min.", "r²SCAN single point with band energies, 2 runs (32 atoms, bands at 1 k-point): 18 s (18 k-points) and 21 s (32 k-points) on 4 vCPUs (AMD EPYC).", "HSE06 single point with band energies (32 atoms, 18 k-points, bands at 2 k-points): 55 s on 16 vCPUs (AMD EPYC).", "HSE06 single point, 2 runs (2 k-points, cell with vacuum): 48 s (64 atoms) and 2.0 min (96 atoms) on 16 vCPUs (AMD EPYC).", "r²SCAN relaxation in a fixed cell, 2 runs (128 atoms, 4 k-points, cell with vacuum): 2.4 min (8 steps) and 2.7 min (9 steps) on 16 vCPUs (AMD EPYC).", "Together these used 25 vCPU-hours.", "These runs were for 6 cuts of its faces together."]}}